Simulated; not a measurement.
{"formula": "BaPd2P2", "space_group": "P4/mmm", "property": "orbital make-up of the electronic states", "method": {"name": "r²SCAN, with Löwdin's projections of the states", "program": "our DFT code", "known_error": "In our tests on 61 crystals, our DFT code and VASP agreed within 0.05 eV on a centre and 1 point on a share nine times in ten, but another choice of orbitals often changes a share by 10 to 60% of itself, and typically moves a centre by 0.1 eV, or by 0.3 for an early metal's d and 0.7 for a metal's p."}, "notes": ["Our DFT code projects the states on free atoms' orbitals, made orthogonal by Löwdin's method, and our own script averages over energy, so counts and shares are approximate.", "A shell's centre is the mean energy of the middle 80% of its filled states, over all its element's atoms, and its marks are the means around their 10% and 90% points. Its count includes its share of the bonds, so a formally empty shell has one too.", "Energies are from the Fermi level, and states are counted down to −12 eV, or −17 for Ba 5p and P 3p. A shell may have gaps between its marks, so its centre is a mean and needn't be a level. Weight in a distant band can pull a mark far out, and the centre too.", "Densities of states are of both spins, and are converged to about 5%, except beside narrow peaks and in dips. Those at the Fermi level are averaged over about 0.1 eV, so beside a steep edge they take in its tail.", "The rest of the states lies in shells that aren't named, such as most elements' outer s, or in no orbital, as between the atoms. Most metals' empty p shells aren't projected on, so their neighbours' counts and shares take in part of that weight.", "The empty d shell of Ba is projected on for the shares, and not for the counts.", "The d shell of Ba is wide enough to take in part of the neighbours' states, so its weight at the Fermi level can be too high.", "These states are calculated without spin–orbit coupling, which would split Ba 5p."], "caution": "The crystal's structure or ground state is in some doubt; see the notes after the results.", "values": {"filled_shells": {"Ba 5p": {"electrons_per_atom": 6.0, "centre_eV": -13.6, "lower_mark_eV": -14.0, "upper_mark_eV": -12.8}, "Pd 4d": {"electrons_per_atom": 9.3, "centre_eV": -3.06, "lower_mark_eV": -5.2, "upper_mark_eV": -1.2}, "P 3p": {"electrons_per_atom": 3.9, "centre_eV": -3.65, "lower_mark_eV": -7.2, "upper_mark_eV": -0.7}}, "states_at_the_fermi_level_per_eV_per_atom": 0.2, "mean_states_per_eV_per_atom_in_ranges_from_the_fermi_level": {"−1.5 to 0 eV": 0.61, "−0.3 to 0 eV": 0.28, "0 to 0.3 eV": 0.2, "0 to 1.5 eV": 0.21}, "shares_at_the_fermi_level_percent": {"P 3p": 47, "Pd 4d": 25, "Ba 5d": 18, "the rest": 10}, "states_at_the_fermi_level_per_eV_per_atom_of_its_element": {"Ba 5d": 0.18, "Pd 4d": 0.12, "P 3p": 0.23}}, "structure": {"cell": {"a": 4.277, "c": 5.727}, "sites": [["Ba", "1a", 0, 0, 0], ["Pd", "2e", 0, 0.5, 0.5], ["P", "2h", 0.5, 0.5, 0.2931]], "relaxed_in": "r²SCAN", "starting_structure": "a calculated one from the Materials Project"}, "ground_state": {"method": "r²SCAN", "program": "our DFT code", "energy_above_hull_meV_per_atom": 0, "magnetic_order": "none"}, "notes_on_the_results": {"notes": ["Within 1.5 eV of the Fermi level the density of states, per eV and atom and averaged over about 0.1 eV, is highest (1.01) at −0.60 eV. It stays above half of that from −1.08 to −0.33 eV. Within 1.5 eV of the Fermi level it is lowest (0.20) at +0.20 eV.", "The remaining notes are on the crystal's structure and ground state.", "Learned potentials relaxed some other structures of this formula and put them higher, and DFT didn't calculate them, so one may still be lower."]}, "run_times": {"this_property": ["Our DFT code, r²SCAN single point with density of states, 2 runs (5 atoms, 384 k-points, 2,700-point k-mesh for the density of states): 12 to 28 s each on 4 vCPUs.", "Of these, the runs added for the analysis of the shells used 48 vCPU-seconds.", "Of these, the runs added for the analysis of the Fermi level used 1.9 vCPU-minutes."]}}